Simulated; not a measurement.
{"material": "amorphous Y₀.₆Al₀.₄O₁.₀₉N₀.₂₇ on GaN", "family": "amorphous insulators on GaN and silicon carbide", "design": {"channel": "GaN", "host": "Y", "guest": "Al", "share": 0.4, "nitrogen": 0.2}, "what": "one periodic stack of amorphous Y₀.₆Al₀.₄O₁.₀₉N₀.₂₇ and GaN(0001), with two interfaces", "formula": "Al20Ga120Y30H18N136O60", "method": "Quenched from the melt with the learned potential PET-MAD, and partly relaxed in r²SCAN with the channel's inner planes held. The barriers use this stack's line-up, HSE06 edges for the channel, and dielectric-dependent PBE0 edges for the vibrating glass. The channel is two mirrored halves, whose backs are capped with hydrogen and face each other across a gap.", "check_against_measurements": {"summary": "Barriers for holes were compared with 18 photoemission values from three groups, mostly of simple oxides on GaN. A change of insulator within one group's values was 0.63 eV off, against 1.03 eV for predicting no change, but among the metal oxides alone it was hardly better than predicting no change. Barriers for electrons failed the same check (1.6 eV off, no better than no change), and oxynitrides, the interface's own dipole and the other properties are unchecked.", "properties": {"barrier for holes": {"bar": "missed, with an error in a change of 0.63 eV, where 0.5 was allowed and predicting no change gives 1.03", "least_change_taken_as_resolved": "0.65 eV"}}, "failed": {"barrier for electrons": "an error in a change of 1.63 eV, against a bar of 0.50 and 1.60 for predicting no change"}}, "known_limit": "Against 12 measured cases on GaN and SiC, ten of this method's conduction edges were within about 0.8 eV, as often high as low. MgO's was about 3 eV too low, and that of an oxide of Al and Ti 1.5 eV too high. So a change in the barrier for electrons between insulators was no better than predicting none.", "caveats": ["By our own rule, a cell is partly crystallised if its cations' strongest Bragg peak is over half a perfect crystal's. Glassy ones have 0.15 to 0.4 of it, and some lie between.", "The hybrid's gaps of these glasses can miss those of real films by about 2 eV either way. Silica's is 9.9 eV against a measured 8.9 (Afanas'ev and Stesmans, 2000), and MgO's barriers on GaN are 2.3 eV for holes and 0.1 for electrons, against a measured 1.2 and 2.8 (Supardan and colleagues, 2019)."], "quench_ps": 14.1, "partly_crystallised": false, "strongest_bragg_peak_of_the_cations": 0.347, "barriers_ev": {"electrons": 0.605, "holes": 0.965}, "r2scan_gap_at_one_k_point_ev": 1.908, "largest_force_left_ev_angstrom": 0.105, "structure_from_learned_potential": {"lattice_angstrom": [[9.567, 5.524, 0.0], [-9.567, 5.524, 0.0], [0.0, 0.0, 47.072]], "sites_fractional": [["Ga", 0.0078, 0.5015, 0.5959], ["Ga", 0.1777, 0.8374, 0.5977], ["Ga", 0.0149, 0.9977, 0.5993], ["Ga", 0.1733, 0.3341, 0.5974], ["Ga", 0.341, 0.6691, 0.5962], ["Ga", 0.3474, 0.1718, 0.5958], ["Ga", 0.5154, 0.5066, 0.5971], ["Ga", 0.6769, 0.8367, 0.5952], ["Ga", 0.5106, 0.0025, 0.5951], ["Ga", 0.6769, 0.3379, 0.5919], ["Ga", 0.8513, 0.6695, 0.5981], ["Ga", 0.8432, 0.1686, 0.5938], ["N", 0.1742, 0.6693, 0.583], ["N", 0.3425, 0.0028, 0.5825], ["N", 0.1765, 0.1696, 0.5843], ["N", 0.341, 0.5006, 0.5842], ["N", 0.508, 0.8339, 0.5819], ["N", 0.508, 0.3395, 0.5814], ["N", 0.6817, 0.6716, 0.5831], ["N", 0.8483, 0.0021, 0.583], ["N", 0.676, 0.1674, 0.5808], ["N", 0.8445, 0.504, 0.5812], ["N", 0.0127, 0.8359, 0.5825], ["N", 0.0102, 0.335, 0.582], ["Ga", 0.1676, 0.6677, 0.5414], ["Ga", 0.3337, 0.9998, 0.5411], ["Ga", 0.1671, 0.1666, 0.5419], ["Ga", 0.3341, 0.4998, 0.5417], ["Ga", 0.501, 0.8331, 0.5407], ["Ga", 0.5001, 0.3343, 0.5404], ["Ga", 0.669, 0.6669, 0.5415], ["Ga", 0.836, 0.9999, 0.5412], ["Ga", 0.6674, 0.166, 0.54], ["Ga", 0.8355, 0.5019, 0.5404], ["Ga", 0.0013, 0.8336, 0.5415], ["Ga", 0.0016, 0.334, 0.5407], ["N", 0.0, 0.5, 0.5273], ["N", 0.1667, 0.8333, 0.5273], ["N", 0.0, 0.0, 0.5273], ["N", 0.1667, 0.3333, 0.5273], ["N", 0.3333, 0.6667, 0.5273], ["N", 0.3333, 0.1667, 0.5273], ["N", 0.5, 0.5, 0.5273], ["N", 0.6667, 0.8333, 0.5273], ["N", 0.5, 0.0, 0.5273], ["N", 0.6667, 0.3333, 0.5273], ["N", 0.8333, 0.6667, 0.5273], ["N", 0.8333, 0.1667, 0.5273], ["Ga", 0.0, 0.5, 0.4857], ["Ga", 0.1667, 0.8333, 0.4857], ["Ga", 0.0, 0.0, 0.4857], ["Ga", 0.1667, 0.3333, 0.4857], ["Ga", 0.3333, 0.6667, 0.4857], ["Ga", 0.3333, 0.1667, 0.4857], ["Ga", 0.5, 0.5, 0.4857], ["Ga", 0.6667, 0.8333, 0.4857], ["Ga", 0.5, 0.0, 0.4857], ["Ga", 0.6667, 0.3333, 0.4857], ["Ga", 0.8333, 0.6667, 0.4857], ["Ga", 0.8333, 0.1667, 0.4857], ["N", 0.1667, 0.6667, 0.4721], ["N", 0.3333, 1.0, 0.4721], ["N", 0.1667, 0.1667, 0.4721], ["N", 0.3333, 0.5, 0.4721], ["N", 0.5, 0.8333, 0.4721], ["N", 0.5, 0.3333, 0.4721], ["N", 0.6667, 0.6667, 0.4721], ["N", 0.8333, 1.0, 0.4721], ["N", 0.6667, 0.1667, 0.4721], ["N", 0.8333, 0.5, 0.4721], ["N", 0.0, 0.8333, 0.4721], ["N", 1.0, 0.3333, 0.4721], ["Ga", 0.1667, 0.6667, 0.4305], ["Ga", 0.3333, 1.0, 0.4305], ["Ga", 0.1667, 0.1667, 0.4305], ["Ga", 0.3333, 0.5, 0.4305], ["Ga", 0.5, 0.8333, 0.4305], ["Ga", 0.5, 0.3333, 0.4305], ["Ga", 0.6667, 0.6667, 0.4305], ["Ga", 0.8333, 1.0, 0.4305], ["Ga", 0.6667, 0.1667, 0.4305], ["Ga", 0.8333, 0.5, 0.4305], ["Ga", 0.0, 0.8333, 0.4305], ["Ga", 1.0, 0.3333, 0.4305], ["N", 0.0, 0.5, 0.4169], ["N", 0.1667, 0.8333, 0.4169], ["N", 0.0, 0.0, 0.4169], ["N", 0.1667, 0.3333, 0.4169], ["N", 0.3333, 0.6667, 0.4169], ["N", 0.3333, 0.1667, 0.4169], ["N", 0.5, 0.5, 0.4169], ["N", 0.6667, 0.8333, 0.4169], ["N", 0.5, 0.0, 0.4169], ["N", 0.6667, 0.3333, 0.4169], ["N", 0.8333, 0.6667, 0.4169], ["N", 0.8333, 0.1667, 0.4169], ["Ga", 0.0, 0.5, 0.3754], ["Ga", 0.1667, 0.8333, 0.3754], ["Ga", 0.0, 0.0, 0.3754], ["Ga", 0.1667, 0.3333, 0.3754], ["Ga", 0.3333, 0.6667, 0.3754], ["Ga", 0.3333, 0.1667, 0.3754], ["Ga", 0.5, 0.5, 0.3754], ["Ga", 0.6667, 0.8333, 0.3754], ["Ga", 0.5, 0.0, 0.3754], ["Ga", 0.6667, 0.3333, 0.3754], ["Ga", 0.8333, 0.6667, 0.3754], ["Ga", 0.8333, 0.1667, 0.3754], ["N", 0.1667, 0.6667, 0.3618], ["N", 0.3333, 1.0, 0.3618], ["N", 0.1667, 0.1667, 0.3618], ["N", 0.3333, 0.5, 0.3618], ["N", 0.5, 0.8333, 0.3618], ["N", 0.5, 0.3333, 0.3618], ["N", 0.6667, 0.6667, 0.3618], ["N", 0.8333, 1.0, 0.3618], ["N", 0.6667, 0.1667, 0.3618], ["N", 0.8333, 0.5, 0.3618], ["N", 0.0, 0.8333, 0.3618], ["N", 1.0, 0.3333, 0.3618], ["H", 0.3333, 1.0, 0.3401], ["H", 0.1667, 0.1667, 0.3401], ["H", 0.3333, 0.5, 0.3401], ["H", 0.5, 0.8333, 0.3401], ["H", 0.6667, 0.6667, 0.3401], ["H", 0.6667, 0.1667, 0.3401], ["H", 0.8333, 0.5, 0.3401], ["H", 0.0, 0.8333, 0.3401], ["H", 1.0, 0.3333, 0.3401], ["Ga", 0.9985, 0.501, 0.0013], ["Ga", 0.1644, 0.831, 0.9989], ["Ga", 0.9955, 0.9986, 0.0001], ["Ga", 0.1664, 0.3344, 0.9989], ["Ga", 0.3289, 0.667, 0.9996], ["Ga", 0.3281, 0.165, 0.0029], ["Ga", 0.498, 0.4995, 0.004], ["Ga", 0.6565, 0.829, 0.9972], ["Ga", 0.5015, 0.0073, 0.0002], ["Ga", 0.6675, 0.3366, 0.0036], ["Ga", 0.832, 0.6679, 0.9988], ["Ga", 0.8323, 0.1699, 0.9979], ["N", 0.1654, 0.6679, 0.0139], ["N", 0.3301, 0.9984, 0.0136], ["N", 0.1614, 0.167, 0.0137], ["N", 0.331, 0.5012, 0.0136], ["N", 0.496, 0.8353, 0.0128], ["N", 0.4959, 0.332, 0.0154], ["N", 0.6645, 0.6684, 0.0139], ["N", 0.8263, 0.9978, 0.0119], ["N", 0.6687, 0.1692, 0.0145], ["N", 0.8337, 0.5037, 0.0146], ["N", 0.9996, 0.8342, 0.0133], ["N", 0.9997, 0.3331, 0.0133], ["Ga", 0.167, 0.6673, 0.0552], ["Ga", 0.3328, 0.9988, 0.0552], ["Ga", 0.1651, 0.1668, 0.0553], ["Ga", 0.3322, 0.5001, 0.0553], ["Ga", 0.5001, 0.8335, 0.0545], ["Ga", 0.4995, 0.3329, 0.0564], ["Ga", 0.6677, 0.6682, 0.0551], ["Ga", 0.8316, 0.9995, 0.0541], ["Ga", 0.6675, 0.1664, 0.0555], ["Ga", 0.8342, 0.5015, 0.0556], ["Ga", 0.0002, 0.8333, 0.0547], ["Ga", 0.9998, 0.3328, 0.0547], ["N", 0.0, 0.5, 0.0688], ["N", 0.1667, 0.8333, 0.0688], ["N", 0.0, 0.0, 0.0688], ["N", 0.1667, 0.3333, 0.0688], ["N", 0.3333, 0.6667, 0.0688], ["N", 0.3333, 0.1667, 0.0688], ["N", 0.5, 0.5, 0.0688], ["N", 0.6667, 0.8333, 0.0688], ["N", 0.5, 0.0, 0.0688], ["N", 0.6667, 0.3333, 0.0688], ["N", 0.8333, 0.6667, 0.0688], ["N", 0.8333, 0.1667, 0.0688], ["Ga", 0.0, 0.5, 0.1103], ["Ga", 0.1667, 0.8333, 0.1103], ["Ga", 0.0, 0.0, 0.1103], ["Ga", 0.1667, 0.3333, 0.1103], ["Ga", 0.3333, 0.6667, 0.1103], ["Ga", 0.3333, 0.1667, 0.1103], ["Ga", 0.5, 0.5, 0.1103], ["Ga", 0.6667, 0.8333, 0.1103], ["Ga", 0.5, 0.0, 0.1103], ["Ga", 0.6667, 0.3333, 0.1103], ["Ga", 0.8333, 0.6667, 0.1103], ["Ga", 0.8333, 0.1667, 0.1103], ["N", 0.1667, 0.6667, 0.1239], ["N", 0.3333, 1.0, 0.1239], ["N", 0.1667, 0.1667, 0.1239], ["N", 0.3333, 0.5, 0.1239], ["N", 0.5, 0.8333, 0.1239], ["N", 0.5, 0.3333, 0.1239], ["N", 0.6667, 0.6667, 0.1239], ["N", 0.8333, 1.0, 0.1239], ["N", 0.6667, 0.1667, 0.1239], ["N", 0.8333, 0.5, 0.1239], ["N", 0.0, 0.8333, 0.1239], ["N", 1.0, 0.3333, 0.1239], ["Ga", 0.1667, 0.6667, 0.1655], ["Ga", 0.3333, 1.0, 0.1655], ["Ga", 0.1667, 0.1667, 0.1655], ["Ga", 0.3333, 0.5, 0.1655], ["Ga", 0.5, 0.8333, 0.1655], ["Ga", 0.5, 0.3333, 0.1655], ["Ga", 0.6667, 0.6667, 0.1655], ["Ga", 0.8333, 1.0, 0.1655], ["Ga", 0.6667, 0.1667, 0.1655], ["Ga", 0.8333, 0.5, 0.1655], ["Ga", 0.0, 0.8333, 0.1655], ["Ga", 1.0, 0.3333, 0.1655], ["N", 0.0, 0.5, 0.1791], ["N", 0.1667, 0.8333, 0.1791], ["N", 0.0, 0.0, 0.1791], ["N", 0.1667, 0.3333, 0.1791], ["N", 0.3333, 0.6667, 0.1791], ["N", 0.3333, 0.1667, 0.1791], ["N", 0.5, 0.5, 0.1791], ["N", 0.6667, 0.8333, 0.1791], ["N", 0.5, 0.0, 0.1791], ["N", 0.6667, 0.3333, 0.1791], ["N", 0.8333, 0.6667, 0.1791], ["N", 0.8333, 0.1667, 0.1791], ["Ga", 0.0, 0.5, 0.2207], ["Ga", 0.1667, 0.8333, 0.2207], ["Ga", 0.0, 0.0, 0.2207], ["Ga", 0.1667, 0.3333, 0.2207], ["Ga", 0.3333, 0.6667, 0.2207], ["Ga", 0.3333, 0.1667, 0.2207], ["Ga", 0.5, 0.5, 0.2207], ["Ga", 0.6667, 0.8333, 0.2207], ["Ga", 0.5, 0.0, 0.2207], ["Ga", 0.6667, 0.3333, 0.2207], ["Ga", 0.8333, 0.6667, 0.2207], ["Ga", 0.8333, 0.1667, 0.2207], ["N", 0.1667, 0.6667, 0.2343], ["N", 0.3333, 1.0, 0.2343], ["N", 0.1667, 0.1667, 0.2343], ["N", 0.3333, 0.5, 0.2343], ["N", 0.5, 0.8333, 0.2343], ["N", 0.5, 0.3333, 0.2343], ["N", 0.6667, 0.6667, 0.2343], ["N", 0.8333, 1.0, 0.2343], ["N", 0.6667, 0.1667, 0.2343], ["N", 0.8333, 0.5, 0.2343], ["N", 0.0, 0.8333, 0.2343], ["N", 1.0, 0.3333, 0.2343], ["H", 0.3333, 1.0, 0.256], ["H", 0.1667, 0.1667, 0.256], ["H", 0.3333, 0.5, 0.256], ["H", 0.5, 0.8333, 0.256], ["H", 0.6667, 0.6667, 0.256], ["H", 0.6667, 0.1667, 0.256], ["H", 0.8333, 0.5, 0.256], ["H", 0.0, 0.8333, 0.256], ["H", 1.0, 0.3333, 0.256], ["O", 0.0358, 0.8304, 0.9007], ["O", 0.7361, 0.999, 0.7522], ["Al", 0.1812, 0.8322, 0.8833], ["O", 0.6902, 0.8656, 0.6347], ["Y", 0.2864, 0.5917, 0.8606], ["N", 0.6322, 0.8011, 0.956], ["N", 0.4195, 0.8583, 0.7458], ["Al", 0.6897, 0.0138, 0.6477], ["O", 0.52, 0.038, 0.8094], ["N", 0.9396, 0.341, 0.6864], ["Y", 0.5808, 0.8567, 0.7148], ["N", 0.724, 0.5432, 0.6967], ["Y", 0.3634, 0.1448, 0.88], ["Y", 0.1684, 0.0069, 0.938], ["Y", 0.9169, 0.7171, 0.7215], ["Al", 0.6086, 0.5866, 0.7158], ["Y", 0.8164, 0.9873, 0.9392], ["O", 0.8215, 0.9489, 0.8856], ["N", 0.489, 0.7843, 0.8462], ["Al", 0.5978, 0.9598, 0.8297], ["O", 0.0601, 0.9835, 0.637], ["Al", 0.6599, 0.6523, 0.9487], ["O", 0.0879, 0.4414, 0.8368], ["O", 0.3401, 0.4429, 0.8364], ["O", 0.9408, 0.2321, 0.8924], ["N", 0.523, 0.0085, 0.636], ["O", 0.6316, 0.2356, 0.6793], ["Y", 0.3182, 0.6594, 0.7694], ["O", 0.7946, 0.2843, 0.7885], ["O", 0.0736, 0.1657, 0.8492], ["O", 0.9586, 0.8076, 0.8278], ["O", 0.8317, 0.5009, 0.8345], ["O", 0.3221, 0.6637, 0.9601], ["O", 0.1561, 0.3267, 0.6393], ["Al", 0.3148, 0.3989, 0.7279], ["O", 0.5352, 0.5391, 0.6358], ["O", 0.2052, 0.8427, 0.6379], ["N", 0.2301, 0.2662, 0.7557], ["Y", 0.9777, 0.516, 0.7907], ["O", 0.7056, 0.8975, 0.8132], ["Y", 0.2196, 0.1556, 0.6644], ["O", 0.984, 0.1085, 0.7848], ["Al", 0.0389, 0.8109, 0.6578], ["Al", 0.7802, 0.0877, 0.8811], ["O", 0.6016, 0.5983, 0.9124], ["O", 0.5017, 0.284, 0.9156], ["O", 0.1633, 0.829, 0.9589], ["Al", 0.123, 0.0923, 0.7689], ["N", 0.4997, 0.4523, 0.7426], ["Y", 0.8169, 0.884, 0.7753], ["N", 0.8363, 0.1807, 0.9572], ["Al", 0.591, 0.557, 0.7734], ["O", 0.1699, 0.1376, 0.8976], ["Al", 0.7604, 0.2047, 0.6958], ["Y", 0.374, 0.5241, 0.6617], ["O", 0.1835, 0.7121, 0.7971], ["Al", 0.391, 0.2698, 0.7701], ["Y", 0.6471, 0.2605, 0.8221], ["Y", 0.9061, 0.2265, 0.7566], ["Y", 0.5713, 0.0676, 0.7628], ["O", 0.7281, 0.2148, 0.7314], ["Al", 0.8013, 0.6443, 0.8252], ["O", 0.5127, 0.0311, 0.9612], ["Al", 0.3623, 0.8414, 0.6494], ["O", 0.6714, 0.3282, 0.6303], ["Y", 0.288, 0.8977, 0.712], ["O", 0.6504, 0.0184, 0.9081], ["Al", 0.9928, 0.3194, 0.6499], ["Y", 0.5082, 0.2893, 0.7092], ["Y", 0.7363, 0.7217, 0.6596], ["Y", 0.6729, 0.2072, 0.9345], ["Y", 0.0032, 0.9516, 0.8638], ["N", 0.8834, 0.6714, 0.6374], ["O", 0.456, 0.1748, 0.7516], ["N", 0.0858, 0.7237, 0.6922], ["Y", 0.9521, 0.4552, 0.8677], ["O", 0.2573, 0.1184, 0.795], ["O", 0.5036, 0.4857, 0.962], ["O", 0.1357, 0.6587, 0.8782], ["N", 0.8285, 0.4293, 0.9068], ["Y", 0.6084, 0.7621, 0.8842], ["O", 0.3453, 0.6841, 0.6357], ["Al", 0.5766, 0.7201, 0.8221], ["O", 0.7618, 0.6447, 0.7889], ["O", 0.9806, 0.5718, 0.7462], ["Y", 0.1436, 0.3069, 0.8109], ["N", 0.3397, 0.3514, 0.6919], ["O", 0.2755, 0.5396, 0.7285], ["O", 0.9322, 0.8492, 0.6847], ["O", 0.7111, 0.1172, 0.8502], ["O", 0.8458, 0.1649, 0.6344], ["O", 0.0384, 0.9098, 0.7619], ["O", 0.3843, 0.1854, 0.6351], ["O", 0.7124, 0.031, 0.685], ["Y", 0.3564, 0.5242, 0.934], ["Y", 0.0143, 0.3573, 0.9368], ["Al", 0.4931, 0.4337, 0.8336], ["O", 0.5177, 0.3912, 0.7974], ["Y", 0.9655, 0.6429, 0.9351], ["N", 0.8207, 0.6698, 0.9592], ["O", 0.3319, 0.181, 0.9631], ["O", 0.7018, 0.7296, 0.7402], ["O", 0.9961, 0.4657, 0.6342], ["O", 0.1832, 0.3578, 0.9594], ["Y", 0.6582, 0.4613, 0.8884], ["Al", 0.5352, 0.1774, 0.6465], ["Al", 0.4893, 0.3211, 0.9519], ["O", 0.4067, 0.8412, 0.6854], ["O", 0.5508, 0.6709, 0.6912], ["O", 0.2138, 0.9484, 0.8541], ["O", 0.4073, 0.6939, 0.9027], ["O", 0.5027, 0.6416, 0.789], ["N", 0.5234, 0.3107, 0.8543], ["N", 0.6425, 0.6208, 0.845], ["Al", 0.1101, 0.2495, 0.8824], ["O", 0.0014, 0.0084, 0.9602], ["O", 0.3219, 0.9511, 0.9055], ["Y", 0.0849, 0.5378, 0.7109], ["O", 0.6411, 0.3338, 0.965], ["Y", 0.4211, 0.8538, 0.9345], ["Y", 0.8247, 0.471, 0.661], ["Y", 0.1747, 0.8963, 0.8066], ["O", 0.0935, 0.4202, 0.7775], ["O", 0.3358, 0.0873, 0.6911], ["O", 0.204, 0.4187, 0.8971], ["O", 0.0019, 0.5082, 0.9622]]}, "structure_after_r2scan": {"lattice_angstrom": [[9.567, 5.524, 0.0], [-9.567, 5.524, 0.0], [0.0, 0.0, 47.072]], "sites_fractional": [["Ga", 0.0021, 0.5002, 0.5958], ["Ga", 0.1719, 0.8357, 0.5973], ["Ga", 0.0091, 0.9954, 0.5988], ["Ga", 0.1666, 0.3322, 0.5973], ["Ga", 0.3362, 0.668, 0.5958], ["Ga", 0.3415, 0.1704, 0.596], ["Ga", 0.5095, 0.505, 0.597], ["Ga", 0.6719, 0.8357, 0.5952], ["Ga", 0.505, 0.001, 0.595], ["Ga", 0.6719, 0.3359, 0.5921], ["Ga", 0.8446, 0.6679, 0.5979], ["Ga", 0.8376, 0.1664, 0.5938], ["N", 0.1693, 0.6677, 0.5828], ["N", 0.3375, 0.0018, 0.5824], ["N", 0.1715, 0.1683, 0.5842], ["N", 0.3356, 0.4989, 0.5841], ["N", 0.5038, 0.8331, 0.5818], ["N", 0.5033, 0.3379, 0.5816], ["N", 0.6758, 0.6705, 0.583], ["N", 0.8436, 0.0008, 0.5829], ["N", 0.6713, 0.1659, 0.5808], ["N", 0.839, 0.5022, 0.5812], ["N", 0.0077, 0.834, 0.5823], ["N", 0.0045, 0.3335, 0.582], ["Ga", 0.1667, 0.6673, 0.5413], ["Ga", 0.3332, 0.9998, 0.5411], ["Ga", 0.1667, 0.1665, 0.5419], ["Ga", 0.3336, 0.4995, 0.5417], ["Ga", 0.5005, 0.8333, 0.5407], ["Ga", 0.4996, 0.3342, 0.5406], ["Ga", 0.6685, 0.6671, 0.5415], ["Ga", 0.8354, 0.9997, 0.5412], ["Ga", 0.667, 0.1661, 0.54], ["Ga", 0.8348, 0.5016, 0.5405], ["Ga", 0.0009, 0.8334, 0.5414], ["Ga", 0.0011, 0.3338, 0.5407], ["N", 0.0, 0.5, 0.5273], ["N", 0.1667, 0.8333, 0.5273], ["N", 0.0, 0.0, 0.5273], ["N", 0.1667, 0.3333, 0.5273], ["N", 0.3333, 0.6667, 0.5273], ["N", 0.3333, 0.1667, 0.5273], ["N", 0.5, 0.5, 0.5273], ["N", 0.6667, 0.8333, 0.5273], ["N", 0.5, 0.0, 0.5273], ["N", 0.6667, 0.3333, 0.5273], ["N", 0.8333, 0.6667, 0.5273], ["N", 0.8333, 0.1667, 0.5273], ["Ga", 0.0, 0.5, 0.4857], ["Ga", 0.1667, 0.8333, 0.4857], ["Ga", 0.0, 0.0, 0.4857], ["Ga", 0.1667, 0.3333, 0.4857], ["Ga", 0.3333, 0.6667, 0.4857], ["Ga", 0.3333, 0.1667, 0.4857], ["Ga", 0.5, 0.5, 0.4857], ["Ga", 0.6667, 0.8333, 0.4857], ["Ga", 0.5, 0.0, 0.4857], ["Ga", 0.6667, 0.3333, 0.4857], ["Ga", 0.8333, 0.6667, 0.4857], ["Ga", 0.8333, 0.1667, 0.4857], ["N", 0.1667, 0.6667, 0.4721], ["N", 0.3333, 1.0, 0.4721], ["N", 0.1667, 0.1667, 0.4721], ["N", 0.3333, 0.5, 0.4721], ["N", 0.5, 0.8333, 0.4721], ["N", 0.5, 0.3333, 0.4721], ["N", 0.6667, 0.6667, 0.4721], ["N", 0.8333, 1.0, 0.4721], ["N", 0.6667, 0.1667, 0.4721], ["N", 0.8333, 0.5, 0.4721], ["N", 0.0, 0.8333, 0.4721], ["N", 1.0, 0.3333, 0.4721], ["Ga", 0.1667, 0.6667, 0.4305], ["Ga", 0.3333, 1.0, 0.4305], ["Ga", 0.1667, 0.1667, 0.4305], ["Ga", 0.3333, 0.5, 0.4305], ["Ga", 0.5, 0.8333, 0.4305], ["Ga", 0.5, 0.3333, 0.4305], ["Ga", 0.6667, 0.6667, 0.4305], ["Ga", 0.8333, 1.0, 0.4305], ["Ga", 0.6667, 0.1667, 0.4305], ["Ga", 0.8333, 0.5, 0.4305], ["Ga", 0.0, 0.8333, 0.4305], ["Ga", 1.0, 0.3333, 0.4305], ["N", 0.0, 0.5, 0.4169], ["N", 0.1667, 0.8333, 0.4169], ["N", 0.0, 0.0, 0.4169], ["N", 0.1667, 0.3333, 0.4169], ["N", 0.3333, 0.6667, 0.4169], ["N", 0.3333, 0.1667, 0.4169], ["N", 0.5, 0.5, 0.4169], ["N", 0.6667, 0.8333, 0.4169], ["N", 0.5, 0.0, 0.4169], ["N", 0.6667, 0.3333, 0.4169], ["N", 0.8333, 0.6667, 0.4169], ["N", 0.8333, 0.1667, 0.4169], ["Ga", 0.0, 0.5, 0.3754], ["Ga", 0.1667, 0.8333, 0.3754], ["Ga", 0.0, 0.0, 0.3754], ["Ga", 0.1667, 0.3333, 0.3754], ["Ga", 0.3333, 0.6667, 0.3754], ["Ga", 0.3333, 0.1667, 0.3754], ["Ga", 0.5, 0.5, 0.3754], ["Ga", 0.6667, 0.8333, 0.3754], ["Ga", 0.5, 0.0, 0.3754], ["Ga", 0.6667, 0.3333, 0.3754], ["Ga", 0.8333, 0.6667, 0.3754], ["Ga", 0.8333, 0.1667, 0.3754], ["N", 0.1667, 0.6667, 0.3618], ["N", 0.3333, 1.0, 0.3618], ["N", 0.1667, 0.1667, 0.3618], ["N", 0.3333, 0.5, 0.3618], ["N", 0.5, 0.8333, 0.3618], ["N", 0.5, 0.3333, 0.3618], ["N", 0.6667, 0.6667, 0.3618], ["N", 0.8333, 1.0, 0.3618], ["N", 0.6667, 0.1667, 0.3618], ["N", 0.8333, 0.5, 0.3618], ["N", 0.0, 0.8333, 0.3618], ["N", 1.0, 0.3333, 0.3618], ["H", 0.3333, 1.0, 0.3401], ["H", 0.1667, 0.1667, 0.3401], ["H", 0.3333, 0.5, 0.3401], ["H", 0.5, 0.8333, 0.3401], ["H", 0.6667, 0.6667, 0.3401], ["H", 0.6667, 0.1667, 0.3401], ["H", 0.8333, 0.5, 0.3401], ["H", 0.0, 0.8333, 0.3401], ["H", 1.0, 0.3333, 0.3401], ["Ga", 0.9962, 0.4999, 0.0006], ["Ga", 0.1625, 0.8295, 0.9985], ["Ga", 0.9918, 0.9976, 1.0], ["Ga", 0.1638, 0.333, 0.9994], ["Ga", 0.3267, 0.6657, 0.0004], ["Ga", 0.3243, 0.1622, 0.003], ["Ga", 0.4954, 0.4975, 0.004], ["Ga", 0.6534, 0.8266, 0.9974], ["Ga", 0.499, 0.0054, 0.0001], ["Ga", 0.6639, 0.3346, 0.003], ["Ga", 0.8294, 0.6663, 0.9984], ["Ga", 0.8287, 0.1678, 0.9978], ["N", 0.162, 0.6664, 0.0139], ["N", 0.3277, 0.9965, 0.0136], ["N", 0.1584, 0.1652, 0.0139], ["N", 0.3292, 0.4997, 0.0139], ["N", 0.4937, 0.8343, 0.0131], ["N", 0.4928, 0.3299, 0.0154], ["N", 0.6622, 0.6659, 0.014], ["N", 0.8238, 0.9966, 0.0122], ["N", 0.6655, 0.168, 0.0143], ["N", 0.831, 0.5015, 0.0141], ["N", 0.9981, 0.8332, 0.0128], ["N", 0.9972, 0.3325, 0.0131], ["Ga", 0.1661, 0.6671, 0.0551], ["Ga", 0.3325, 0.9984, 0.0551], ["Ga", 0.1648, 0.1666, 0.0553], ["Ga", 0.332, 0.5, 0.0555], ["Ga", 0.5, 0.8336, 0.0546], ["Ga", 0.4993, 0.3328, 0.0564], ["Ga", 0.6675, 0.668, 0.0552], ["Ga", 0.8315, 0.9995, 0.0541], ["Ga", 0.6671, 0.1662, 0.0553], ["Ga", 0.8338, 0.5012, 0.0553], ["Ga", 0.0001, 0.8332, 0.0545], ["Ga", 0.9992, 0.3328, 0.0546], ["N", 0.0, 0.5, 0.0688], ["N", 0.1667, 0.8333, 0.0688], ["N", 0.0, 0.0, 0.0688], ["N", 0.1667, 0.3333, 0.0688], ["N", 0.3333, 0.6667, 0.0688], ["N", 0.3333, 0.1667, 0.0688], ["N", 0.5, 0.5, 0.0688], ["N", 0.6667, 0.8333, 0.0688], ["N", 0.5, 0.0, 0.0688], ["N", 0.6667, 0.3333, 0.0688], ["N", 0.8333, 0.6667, 0.0688], ["N", 0.8333, 0.1667, 0.0688], ["Ga", 0.0, 0.5, 0.1103], ["Ga", 0.1667, 0.8333, 0.1103], ["Ga", 0.0, 0.0, 0.1103], ["Ga", 0.1667, 0.3333, 0.1103], ["Ga", 0.3333, 0.6667, 0.1103], ["Ga", 0.3333, 0.1667, 0.1103], ["Ga", 0.5, 0.5, 0.1103], ["Ga", 0.6667, 0.8333, 0.1103], ["Ga", 0.5, 0.0, 0.1103], ["Ga", 0.6667, 0.3333, 0.1103], ["Ga", 0.8333, 0.6667, 0.1103], ["Ga", 0.8333, 0.1667, 0.1103], ["N", 0.1667, 0.6667, 0.1239], ["N", 0.3333, 1.0, 0.1239], ["N", 0.1667, 0.1667, 0.1239], ["N", 0.3333, 0.5, 0.1239], ["N", 0.5, 0.8333, 0.1239], ["N", 0.5, 0.3333, 0.1239], ["N", 0.6667, 0.6667, 0.1239], ["N", 0.8333, 1.0, 0.1239], ["N", 0.6667, 0.1667, 0.1239], ["N", 0.8333, 0.5, 0.1239], ["N", 0.0, 0.8333, 0.1239], ["N", 1.0, 0.3333, 0.1239], ["Ga", 0.1667, 0.6667, 0.1655], ["Ga", 0.3333, 1.0, 0.1655], ["Ga", 0.1667, 0.1667, 0.1655], ["Ga", 0.3333, 0.5, 0.1655], ["Ga", 0.5, 0.8333, 0.1655], ["Ga", 0.5, 0.3333, 0.1655], ["Ga", 0.6667, 0.6667, 0.1655], ["Ga", 0.8333, 1.0, 0.1655], ["Ga", 0.6667, 0.1667, 0.1655], ["Ga", 0.8333, 0.5, 0.1655], ["Ga", 0.0, 0.8333, 0.1655], ["Ga", 1.0, 0.3333, 0.1655], ["N", 0.0, 0.5, 0.1791], ["N", 0.1667, 0.8333, 0.1791], ["N", 0.0, 0.0, 0.1791], ["N", 0.1667, 0.3333, 0.1791], ["N", 0.3333, 0.6667, 0.1791], ["N", 0.3333, 0.1667, 0.1791], ["N", 0.5, 0.5, 0.1791], ["N", 0.6667, 0.8333, 0.1791], ["N", 0.5, 0.0, 0.1791], ["N", 0.6667, 0.3333, 0.1791], ["N", 0.8333, 0.6667, 0.1791], ["N", 0.8333, 0.1667, 0.1791], ["Ga", 0.0, 0.5, 0.2207], ["Ga", 0.1667, 0.8333, 0.2207], ["Ga", 0.0, 0.0, 0.2207], ["Ga", 0.1667, 0.3333, 0.2207], ["Ga", 0.3333, 0.6667, 0.2207], ["Ga", 0.3333, 0.1667, 0.2207], ["Ga", 0.5, 0.5, 0.2207], ["Ga", 0.6667, 0.8333, 0.2207], ["Ga", 0.5, 0.0, 0.2207], ["Ga", 0.6667, 0.3333, 0.2207], ["Ga", 0.8333, 0.6667, 0.2207], ["Ga", 0.8333, 0.1667, 0.2207], ["N", 0.1667, 0.6667, 0.2343], ["N", 0.3333, 1.0, 0.2343], ["N", 0.1667, 0.1667, 0.2343], ["N", 0.3333, 0.5, 0.2343], ["N", 0.5, 0.8333, 0.2343], ["N", 0.5, 0.3333, 0.2343], ["N", 0.6667, 0.6667, 0.2343], ["N", 0.8333, 1.0, 0.2343], ["N", 0.6667, 0.1667, 0.2343], ["N", 0.8333, 0.5, 0.2343], ["N", 0.0, 0.8333, 0.2343], ["N", 1.0, 0.3333, 0.2343], ["H", 0.3333, 1.0, 0.256], ["H", 0.1667, 0.1667, 0.256], ["H", 0.3333, 0.5, 0.256], ["H", 0.5, 0.8333, 0.256], ["H", 0.6667, 0.6667, 0.256], ["H", 0.6667, 0.1667, 0.256], ["H", 0.8333, 0.5, 0.256], ["H", 0.0, 0.8333, 0.256], ["H", 1.0, 0.3333, 0.256], ["O", 0.0175, 0.8242, 0.9008], ["O", 0.7138, 0.9916, 0.7536], ["Al", 0.1611, 0.8262, 0.883], ["O", 0.6807, 0.864, 0.6346], ["Y", 0.2664, 0.5807, 0.8626], ["N", 0.629, 0.7959, 0.957], ["N", 0.3973, 0.8519, 0.7459], ["Al", 0.6795, 0.0111, 0.6479], ["O", 0.5032, 0.0291, 0.8097], ["N", 0.9229, 0.337, 0.6861], ["Y", 0.5641, 0.8528, 0.7153], ["N", 0.7086, 0.5436, 0.6965], ["Y", 0.3427, 0.1385, 0.8791], ["Y", 0.1562, 0.0026, 0.9375], ["Y", 0.9009, 0.7177, 0.7211], ["Al", 0.5921, 0.5858, 0.716], ["Y", 0.8054, 0.9812, 0.9387], ["O", 0.8057, 0.9421, 0.886], ["N", 0.4656, 0.7749, 0.847], ["Al", 0.5779, 0.9498, 0.8303], ["O", 0.0497, 0.9796, 0.6366], ["Al", 0.6531, 0.6475, 0.9488], ["O", 0.0702, 0.4278, 0.8398], ["O", 0.3169, 0.428, 0.8388], ["O", 0.9249, 0.2256, 0.8935], ["N", 0.5129, 0.0059, 0.636], ["O", 0.6139, 0.2319, 0.6799], ["Y", 0.294, 0.6529, 0.7696], ["O", 0.7725, 0.2766, 0.7885], ["O", 0.05, 0.1562, 0.8497], ["O", 0.9327, 0.7994, 0.8273], ["O", 0.8139, 0.4958, 0.8333], ["O", 0.3146, 0.6596, 0.9612], ["O", 0.1435, 0.3251, 0.6389], ["Al", 0.2936, 0.3931, 0.7275], ["O", 0.5245, 0.5372, 0.6357], ["O", 0.1942, 0.8389, 0.6376], ["N", 0.2052, 0.254, 0.7538], ["Y", 0.9499, 0.5094, 0.7891], ["O", 0.6843, 0.8856, 0.8145], ["Y", 0.2032, 0.151, 0.6647], ["O", 0.9626, 0.0998, 0.7854], ["Al", 0.0264, 0.8087, 0.6573], ["Al", 0.7675, 0.0823, 0.8811], ["O", 0.5888, 0.5987, 0.9127], ["O", 0.4817, 0.2791, 0.9152], ["O", 0.1673, 0.8285, 0.958], ["Al", 0.0997, 0.0843, 0.7686], ["N", 0.4783, 0.451, 0.7423], ["Y", 0.7937, 0.874, 0.7759], ["N", 0.8271, 0.1749, 0.9573], ["Al", 0.5615, 0.5446, 0.7746], ["O", 0.1499, 0.1293, 0.8976], ["Al", 0.744, 0.2012, 0.6959], ["Y", 0.3611, 0.5205, 0.6612], ["O", 0.155, 0.7026, 0.7969], ["Al", 0.3649, 0.2606, 0.7699], ["Y", 0.6306, 0.2478, 0.8231], ["Y", 0.8861, 0.2174, 0.7573], ["Y", 0.5507, 0.0625, 0.763], ["O", 0.7118, 0.2074, 0.7316], ["Al", 0.7767, 0.6355, 0.8249], ["O", 0.5049, 0.0247, 0.961], ["Al", 0.351, 0.8384, 0.6491], ["O", 0.6608, 0.3234, 0.6304], ["Y", 0.2702, 0.8918, 0.7115], ["O", 0.6362, 0.0107, 0.9078], ["Al", 0.9792, 0.3172, 0.6498], ["Y", 0.4885, 0.286, 0.7096], ["Y", 0.7229, 0.7189, 0.6601], ["Y", 0.663, 0.1996, 0.9338], ["Y", 0.9826, 0.9433, 0.8636], ["N", 0.87, 0.6695, 0.6372], ["O", 0.4391, 0.1729, 0.7519], ["N", 0.068, 0.7188, 0.6912], ["Y", 0.9316, 0.4533, 0.867], ["O", 0.2325, 0.1108, 0.7948], ["O", 0.4971, 0.4803, 0.9622], ["O", 0.1165, 0.652, 0.8794], ["N", 0.8084, 0.4266, 0.9061], ["Y", 0.5878, 0.7632, 0.8855], ["O", 0.3371, 0.683, 0.6351], ["Al", 0.5527, 0.7096, 0.8232], ["O", 0.7348, 0.6333, 0.7887], ["O", 0.9627, 0.5687, 0.7455], ["Y", 0.1217, 0.2981, 0.8119], ["N", 0.3218, 0.3478, 0.6914], ["O", 0.2511, 0.5312, 0.729], ["O", 0.9224, 0.8501, 0.6843], ["O", 0.694, 0.1086, 0.8505], ["O", 0.835, 0.1615, 0.6343], ["O", 0.0156, 0.9015, 0.7621], ["O", 0.3721, 0.1817, 0.6355], ["O", 0.6977, 0.0278, 0.6852], ["Y", 0.3499, 0.5229, 0.9348], ["Y", 0.0092, 0.3504, 0.9372], ["Al", 0.4706, 0.4225, 0.8339], ["O", 0.4859, 0.3824, 0.7973], ["Y", 0.9524, 0.6329, 0.9335], ["N", 0.8139, 0.6621, 0.9589], ["O", 0.3221, 0.1731, 0.9633], ["O", 0.6883, 0.7325, 0.739], ["O", 0.9825, 0.4627, 0.634], ["O", 0.1777, 0.3534, 0.9601], ["Y", 0.6366, 0.4559, 0.8882], ["Al", 0.5229, 0.1743, 0.6467], ["Al", 0.4781, 0.3139, 0.9517], ["O", 0.39, 0.8362, 0.6851], ["O", 0.5336, 0.6678, 0.6911], ["O", 0.1905, 0.9398, 0.8536], ["O", 0.387, 0.6896, 0.9043], ["O", 0.4775, 0.6347, 0.7898], ["N", 0.5066, 0.3017, 0.854], ["N", 0.6185, 0.6088, 0.8451], ["Al", 0.093, 0.244, 0.8825], ["O", 0.9913, 0.0036, 0.9602], ["O", 0.3028, 0.9466, 0.9046], ["Y", 0.066, 0.5336, 0.7104], ["O", 0.6295, 0.3241, 0.9646], ["Y", 0.387, 0.8462, 0.9356], ["Y", 0.8104, 0.4701, 0.6612], ["Y", 0.1464, 0.8867, 0.8059], ["O", 0.0691, 0.4121, 0.7789], ["O", 0.317, 0.0824, 0.6916], ["O", 0.1903, 0.4099, 0.8988], ["O", 0.9972, 0.5057, 0.9613]]}, "definitions": "The barrier for holes is the channel's valence edge less the insulator's, and that for electrons is the insulator's conduction edge less the channel's. By our own rule, the glass's valence edge passes over one filled level for every 20 anions, which in oxides usually puts it 0.2 to 0.7 eV under the highest, and with nitrogen can put it further. Its conduction edge passes over up to as many empty levels that are spread over fewer than ten atoms.", "run_times": ["r²SCAN and HSE06 on the channel's crystal (4 atoms): 11 s on 16 vCPUs (Intel Xeon).", "melt, quench and vibrations of the glass with PET-MAD, 6 runs (111 atoms): 3,149 to 3,688 s each on 4 vCPUs (AMD EPYC).", "r²SCAN relaxation of the glass in the DFT code, 6 runs (111 atoms): 101 to 685 s each on 16 vCPUs (AMD EPYC, Intel Xeon).", "levels of the glass in the DFT code, once with HSE06 and twice with dielectric-dependent PBE0, 6 runs (111 atoms): 219 to 407 s each on 16 vCPUs (AMD EPYC, Intel Xeon).", "melt and quench of the insulator on the channel with PET-MAD, 10 runs (294 atoms): 663 to 2,223 s each on 16 vCPUs (AMD EPYC, Intel Xeon).", "r²SCAN relaxation of the stack in the DFT code, 10 runs (384 atoms): 368 to 1,001 s each on 16 vCPUs (AMD EPYC, Intel Xeon)."]}